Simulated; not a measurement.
{"formula": "V4GaPN2", "space_group": "P-6m2", "property": "altermagnetism and spin splitting", "method": {"name": "r²SCAN", "program": "dft", "known_error": "Its classing of a given order agreed with a second analysis for all 137 antiferromagnets in our tests, so it is as sure as the calculated order and structure."}, "notes": ["The remaining notes are on the crystal's structure and ground state.", "r²SCAN can give a metal moments that are too large, or that the real one lacks, and can choose the wrong order."], "caution": "The crystal's structure or ground state is in some doubt; see the notes after the results.", "structure": {"cell": {"a": 2.974, "c": 11.824}, "sites": [["V", "2g", 0, 0, 0.3585], ["V", "2h", "1/3", "2/3", 0.1787], ["Ga", "1a", 0, 0, 0], ["P", "1d", "1/3", "2/3", 0.5], ["N", "2i", "2/3", "1/3", 0.2635]], "relaxed_in": "r²SCAN", "starting_structure": "a calculated one from the Open Quantum Materials Database"}, "values": {"is_altermagnet": false, "largest_spin_moment_within_a_sphere_μB": 0.65, "best_other_order_less_best_altermagnet_meV_per_magnetic_atom": -13}, "ground_state": {"method": "r²SCAN", "program": "dft", "energy_above_hull_meV_per_atom": 101, "magnetic_order": "antiferromagnetic"}, "notes_on_the_results": {"notes": ["In the calculated order, spins are opposed in 2/3 of the V2–V2 pairs at 2.97 Å and in none at 4.23 Å. An element's sites are numbered as they come in the structure. The real crystal's pattern can be another.", "It isn't an altermagnet, since a translation takes one spin's atoms to the other's, which makes the two spins' bands the same at every k-point. Of the orders that were searched, the best altermagnet lies 13 meV per magnetic atom higher. That compares the best order of each sort on the structure and k-points of the search's rougher runs, and so leaves out what each gains by relaxing.", "The remaining notes are on the crystal's structure and ground state.", "In its magnetic order, a distortion shifts atoms by up to 0.01 Å, which is averaged out in the structure that is given."]}}